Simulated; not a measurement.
{"formula": "MgPd2In3", "space_group": "Cmcm", "property": "electric field gradients and quadrupole couplings", "method": {"name": "r²SCAN", "program": "our DFT code", "known_error": "In our tests on 74 crystals, 83 quadrupole couplings of various elements lay typically 10% from the measured ones, and within 25% four times in five, though small ones can be far off."}, "notes": ["The gradients are for atoms at rest. Vzz is the tensor's principal value of largest size. A coupling is the size of eQVzz/h, for the isotope's tabulated quadrupole moment Q (Stone, IAEA, INDC(NDS)-0833, 2021). A site's number counts its element's sites in the structure's order.", "Spin–orbit coupling is left out, which can move the gradients at and beside In. In our tests it moved some heavy elements' by next to nothing, and Bi's in Bi₂Se₃ by over half.", "The gradient at Pd is what is left of large parts that cancel. In our repeats of gradients over 0.3 × 10²¹ V/m² that passed our other checks, our DFT code's and VASP's sizes differed by over a quarter at 3 of 36 sites of Pd and 12 of 55 of Pt."], "caution": "Some of these results are doubtful; see the notes after them.", "structure": {"cell": {"a": 12.55, "b": 8.662, "c": 4.582}, "sites": [["Mg", "4c", 0, 0.143, 0.25], ["Pd", "8g", 0.1199, 0.8783, 0.25], ["In", "4c", 0, 0.606, 0.25], ["In", "8g", 0.2498, 0.6294, 0.25]], "relaxed_in": "r²SCAN", "starting_structure": "a calculated one from the Alexandria database"}, "values": {"sites": {"Mg": {"Vzz_1e21_V_per_m2": -1.65, "asymmetry": 0.78, "isotope": "25Mg", "quadrupole_coupling_size_MHz": 7.92, "highest_NQR_line_MHz": 2.17}, "Pd": {"Vzz_1e21_V_per_m2": 1.43, "asymmetry": 0.69, "isotope": "105Pd", "quadrupole_coupling_size_MHz": 22.9, "highest_NQR_line_MHz": 6.37}, "In1": {"Vzz_1e21_V_per_m2": -12.0, "asymmetry": 0.09, "Vzz_axis": "along b", "isotope": "115In", "quadrupole_coupling_size_MHz": 224, "highest_NQR_line_MHz": 37.3}, "In2": {"Vzz_1e21_V_per_m2": 18.0, "asymmetry": 0.99, "isotope": "115In", "quadrupole_coupling_size_MHz": 335, "highest_NQR_line_MHz": 51.1}}}, "ground_state": {"method": "r²SCAN", "program": "our DFT code", "energy_above_hull_meV_per_atom": 18, "magnetic_order": "none"}, "notes_on_the_results": {"notes": ["By Löwdin's projections, In1's p orbital along the axis of Vzz holds 0.90 electrons, and the two across it 0.69 each on average; In2's p orbital along the axis of Vzz holds 0.55 electrons, and the two across it 0.78 each on average. These counts move charge from anions to cations, so they compare only between sites with like neighbours, and to about 0.03 electron. In our tests such counts followed large changes of a gradient, but not always those of about 10%.", "At Mg and Pd, a coarser mesh of k-points may change the gradient by up to a quarter, or by 0.04 × 10²¹ V/m² where it is small.", "Where the asymmetry is near 1, Vzz's sign and axis say little."]}, "run_times": {"this_property": ["Our DFT code, r²SCAN single point with electric field gradients (12 atoms, 792 k-points): 20 s on 16 vCPUs (AMD EPYC).", "Our DFT code, r²SCAN single point with electric field gradients (12 atoms, 336 k-points): 27 s on 4 vCPUs (AMD EPYC).", "Our DFT code, r²SCAN single point (12 atoms, 336 k-points): 42 s on 4 vCPUs (AMD EPYC).", "Together these used 9.9 vCPU-minutes."]}}